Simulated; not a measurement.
{"series": "Core levels of the products of the adsorption of CFx on bare NiSi(010), in the setting Pnma, whose b is the shortest axis", "what_changes": "the number of F", "about": "These values are gathered from the members' own records, and the series may have further members that aren't given here. A pair of members is compared in the methods that have both. The methods disagree on it if two put it in opposite orders, each by more than any stated margin, and it's otherwise too close to tell if one is within that margin. Signs are counted likewise. A percentage is null where the mean size is within the margin. Agreement between methods doesn't show that they're right.", "quantities": [{"quantity": "F 1s binding energy from the Fermi level, in eV", "methods_and_checks": ["Plane-wave PAW DFT in VASP 6.6.1, as the difference of total energies with and without a core hole, corrected on a surface for the hole's periodic images. Each functional takes the same structure, which r²SCAN+rVV10 in our DFT code relaxed, mostly from a learned potential's proposal. Each element's binding energies are tied to one measured line, so the functionals' agreement on their size shows little, and it's their changes between members that test them. The runs have a frozen core, and on our test molecules r²SCAN's 2p shifts of Al, Si, P and S were on average 6 to 7% larger than all-electron PySCF's, by up to 0.6 eV, and some metals' were off by as large a share or more. A small shift whose initial- and final-state parts nearly cancel can be off by a larger one. A member with unlike atoms of an element gives the sort that its note names. Unless the quantity names an element, that atom can be of another element from one member to the next, as the one that binds comes first. Outside metals each face has its own zero, its vacuum level, so a change of binding energy between faces includes that of their potentials, and spectra wouldn't show it as it stands. Members can differ in their site and coverage, and their own records have the known errors."], "members": [{"member": "CF2", "note": "1s of F, bonded to Si of the surface; its sort is unchecked against measurements", "r²SCAN": 684.96, "RPBE": 684.91, "PBEsol": 684.98}, {"member": "CF3", "note": "1s of F, bonded to Si of the surface; its sort is unchecked against measurements", "r²SCAN": 684.91, "RPBE": 684.87, "PBEsol": 684.94}], "agreement": {"margin": 0.1, "all methods": {"on_each_member's_sign": {"agree": 2, "disagree": 0}, "on_each_pair's_order": {"agree": 0, "disagree": 0, "too_close_to_tell": 1}}, "RPBE against r²SCAN": {"on_each_member's_sign": {"agree": 2, "disagree": 0}, "on_each_pair's_order": {"agree": 0, "disagree": 0, "too_close_to_tell": 1}, "mean_difference": -0.045, "mean_absolute_difference_as_percent_of_the_mean_size": 0.0, "mean_absolute_difference_in_changes_between_members_as_percent_of_their_mean_size": null}, "PBEsol against r²SCAN": {"on_each_member's_sign": {"agree": 2, "disagree": 0}, "on_each_pair's_order": {"agree": 0, "disagree": 0, "too_close_to_tell": 1}, "mean_difference": 0.025, "mean_absolute_difference_as_percent_of_the_mean_size": 0.0, "mean_absolute_difference_in_changes_between_members_as_percent_of_their_mean_size": null}}}, {"quantity": "C 1s binding energy from the Fermi level, in eV", "methods_and_checks": ["Plane-wave PAW DFT in VASP 6.6.1, as the difference of total energies with and without a core hole, corrected on a surface for the hole's periodic images. Each functional takes the same structure, which r²SCAN+rVV10 in our DFT code relaxed, mostly from a learned potential's proposal. Each element's binding energies are tied to one measured line, so the functionals' agreement on their size shows little, and it's their changes between members that test them. The runs have a frozen core, and on our test molecules r²SCAN's 2p shifts of Al, Si, P and S were on average 6 to 7% larger than all-electron PySCF's, by up to 0.6 eV, and some metals' were off by as large a share or more. A small shift whose initial- and final-state parts nearly cancel can be off by a larger one. A member with unlike atoms of an element gives the sort that its note names. Unless the quantity names an element, that atom can be of another element from one member to the next, as the one that binds comes first. Outside metals each face has its own zero, its vacuum level, so a change of binding energy between faces includes that of their potentials, and spectra wouldn't show it as it stands. Members can differ in their site and coverage, and their own records have the known errors."], "members": [{"member": "CF2", "note": "1s of C in CF, bonded to F, and to 2 Si and Ni of the surface; its sort is unchecked against measurements", "r²SCAN": 284.29, "RPBE": 284.35, "PBEsol": 284.57}, {"member": "CF3", "note": "1s of C in CF2, bonded to 2 F, and to 2 Si of the surface; its sort is unchecked against measurements", "r²SCAN": 286.9, "RPBE": 286.84, "PBEsol": 287.01}], "agreement": {"margin": 0.1, "all methods": {"on_each_member's_sign": {"agree": 2, "disagree": 0}, "on_each_pair's_order": {"agree": 1, "disagree": 0}}, "RPBE against r²SCAN": {"on_each_member's_sign": {"agree": 2, "disagree": 0}, "on_each_pair's_order": {"agree": 1, "disagree": 0}, "mean_difference": 0.0, "mean_absolute_difference_as_percent_of_the_mean_size": 0.0, "mean_absolute_difference_in_changes_between_members_as_percent_of_their_mean_size": 4.6}, "PBEsol against r²SCAN": {"on_each_member's_sign": {"agree": 2, "disagree": 0}, "on_each_pair's_order": {"agree": 1, "disagree": 0}, "mean_difference": 0.195, "mean_absolute_difference_as_percent_of_the_mean_size": 0.1, "mean_absolute_difference_in_changes_between_members_as_percent_of_their_mean_size": 6.5}}}, {"quantity": "shift from the substrate's own line, of a surface atom that the species has changed, in eV", "methods_and_checks": ["Plane-wave PAW DFT in VASP 6.6.1, as the difference of total energies with and without a core hole, corrected on a surface for the hole's periodic images. Each functional takes the same structure, which r²SCAN+rVV10 in our DFT code relaxed, mostly from a learned potential's proposal. Each element's binding energies are tied to one measured line, so the functionals' agreement on their size shows little, and it's their changes between members that test them. The runs have a frozen core, and on our test molecules r²SCAN's 2p shifts of Al, Si, P and S were on average 6 to 7% larger than all-electron PySCF's, by up to 0.6 eV, and some metals' were off by as large a share or more. A small shift whose initial- and final-state parts nearly cancel can be off by a larger one. A member with unlike atoms of an element gives the sort that its note names. Unless the quantity names an element, that atom can be of another element from one member to the next, as the one that binds comes first. Outside metals each face has its own zero, its vacuum level, so a change of binding energy between faces includes that of their potentials, and spectra wouldn't show it as it stands. Members can differ in their site and coverage, and their own records have the known errors."], "members": [{"member": "CF2", "note": "2p3/2 of surface Ni bonded to 4 Si, and to C of the species; its sort is unchecked against measurements", "r²SCAN": -0.72, "RPBE": -0.69, "PBEsol": -0.69}, {"member": "CF3", "note": "2p3/2 of surface Si bonded to 4 Ni and Si, and to F of the species; its sort is unchecked against measurements", "r²SCAN": 0.4, "RPBE": 0.34, "PBEsol": 0.33}], "agreement": {"margin": 0.1, "all methods": {"on_each_member's_sign": {"agree": 2, "disagree": 0}, "on_each_pair's_order": {"agree": 1, "disagree": 0}}, "RPBE against r²SCAN": {"on_each_member's_sign": {"agree": 2, "disagree": 0}, "on_each_pair's_order": {"agree": 1, "disagree": 0}, "mean_difference": -0.015, "mean_absolute_difference_as_percent_of_the_mean_size": 8.0, "mean_absolute_difference_in_changes_between_members_as_percent_of_their_mean_size": 8.0}, "PBEsol against r²SCAN": {"on_each_member's_sign": {"agree": 2, "disagree": 0}, "on_each_pair's_order": {"agree": 1, "disagree": 0}, "mean_difference": -0.02, "mean_absolute_difference_as_percent_of_the_mean_size": 8.9, "mean_absolute_difference_in_changes_between_members_as_percent_of_their_mean_size": 8.9}}}]}